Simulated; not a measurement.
{"formula": "V3Fe3C", "space_group": "Fd-3m", "property": "magnetocrystalline anisotropy and orbital moments", "method": {"name": "r²SCAN with spin–orbit coupling, by second variation with a local stand-in for r²SCAN's exchange–correlation kernel in the spins' response", "program": "dft", "known_error": "We haven't tested its orbital moments against measurements."}, "notes": ["In the calculated order, spins are parallel out to 2.36 Å, and opposed in all of the Fe2–V pairs at 2.55 Å and in none of the Fe2–Fe2 pairs at 2.60 Å. An element's sites are numbered as they come in the structure. The real crystal's pattern can be another.", "Orbital moments are means over a site's atoms, within atomic spheres, in second variation, and positive where parallel to the atom's spin.", "The finest k-mesh has 125 points, with 176 empty bands and a smearing of 0.1 eV.", "The remaining notes are on the crystal's structure and ground state.", "r²SCAN puts the magnetic metals Cr, Fe and Co too low in energy beside many of their compounds, so one that has been made can seem unstable, most of all where that element is among its competing phases.", "r²SCAN can give a metal moments that are too large, or that the real one lacks, and can choose the wrong order."], "values": {"anisotropy_constant_MJ_per_m3": null, "spin_magnetisation_T": 0.67, "orbital_moments_μB": {"spins along a": {"V": -0.023, "Fe1": 0.04, "Fe2": 0.041}}}, "structure": {"origin_choice": 2, "cell": {"a": 10.857}, "sites": [["V", "48f", 0.4357, 0.125, 0.125], ["Fe", "16c", 0, 0, 0], ["Fe", "32e", 0.2098, 0.2098, 0.2098], ["C", "16d", 0.5, 0.5, 0.5]], "relaxed_in": "r²SCAN", "starting_structure": "a calculated one from the Materials Project"}, "ground_state": {"method": "r²SCAN", "program": "dft", "energy_above_hull_meV_per_atom": 98, "magnetic_order": "ferrimagnetic"}, "notes_on_the_results": {"notes": ["Spin–orbit coupling is added to the collinear state by second variation. In r²SCAN the spin moments within atomic spheres are V −0.61, Fe1 2.33, Fe2 2.50, C 0.10 μB.", "The crystal and its order are cubic, so to second order in the coupling no direction is favoured. The fourth-order constant that is left isn't calculated. In a metal it is usually some hundredths of a MJ/m³, but can be much more where an atom has a large orbital moment."]}, "run_times": {"this_property": ["r²SCAN single point with force-theorem magnetic anisotropy (28 atoms, 5×5×5 k-mesh, spin-polarised): 59 s on 16 vCPUs (AMD EPYC)."]}}